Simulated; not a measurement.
{"formula": "Y4GaSbS9", "space_group": "Aea2", "property": "electric field gradients and quadrupole couplings", "method": {"name": "r²SCAN", "program": "dft", "known_error": "In our tests on 74 crystals, 83 quadrupole couplings of various elements lay typically 10% from the measured ones, and within 25% four times in five, though small ones can be far off."}, "notes": ["The gradients are for atoms at rest. Vzz is the tensor's principal value of largest size. A coupling is the size of eQVzz/h, for the isotope's tabulated quadrupole moment Q (Stone, IAEA, INDC(NDS)-0833, 2021). A site's number counts its element's sites in the structure's order.", "Spin–orbit coupling is left out, which can move the gradients at and beside Sb. In our tests it moved some heavy elements' by next to nothing, and Bi's in Bi₂Se₃ by over half.", "The remaining notes are on the crystal's structure and ground state.", "The gap in r²SCAN is typically 20 to 30% too narrow, by our tests."], "caution": "Some of these results are doubtful; see the notes after them.", "values": {"sites": {"Y1": {"Vzz_1e21_V_per_m2": -6.2, "asymmetry": 0.23}, "Y2": {"Vzz_1e21_V_per_m2": -6.38, "asymmetry": 0.12}, "Y3": {"Vzz_1e21_V_per_m2": -7.25, "asymmetry": 0.1}, "Y4": {"Vzz_1e21_V_per_m2": -6.26, "asymmetry": 0.53}, "Ga": {"Vzz_1e21_V_per_m2": -1.96, "asymmetry": 0.55, "isotope": "69Ga", "quadrupole_coupling_size_MHz": 8.12, "highest_NQR_line_MHz": 4.26}, "Sb": {"Vzz_1e21_V_per_m2": -25.7, "asymmetry": 0.65, "Vzz_axis": "at 41° to its shortest bond (to S)", "isotope": "121Sb", "quadrupole_coupling_size_MHz": 337, "highest_NQR_line_MHz": 94.4}, "S1": {"Vzz_1e21_V_per_m2": -3.94, "asymmetry": 0.98, "isotope": "33S", "quadrupole_coupling_size_MHz": 6.61, "highest_NQR_line_MHz": 3.8}, "S2": {"Vzz_1e21_V_per_m2": -8.08, "asymmetry": 0.98, "isotope": "33S", "quadrupole_coupling_size_MHz": 13.6, "highest_NQR_line_MHz": 7.79}, "S3": {"Vzz_1e21_V_per_m2": 9.0, "asymmetry": 0.4, "isotope": "33S", "quadrupole_coupling_size_MHz": 15.1, "highest_NQR_line_MHz": 7.74}, "S4": {"Vzz_1e21_V_per_m2": 2.19, "asymmetry": 0.84, "isotope": "33S", "quadrupole_coupling_size_MHz": 3.67, "highest_NQR_line_MHz": 2.04}, "S5": {"Vzz_1e21_V_per_m2": -10.9, "asymmetry": 0.96, "isotope": "33S", "quadrupole_coupling_size_MHz": 18.3, "highest_NQR_line_MHz": 10.5}, "S6": {"Vzz_1e21_V_per_m2": 12.0, "asymmetry": 0.14, "isotope": "33S", "quadrupole_coupling_size_MHz": 20.2, "highest_NQR_line_MHz": 10.1}, "S7": {"Vzz_1e21_V_per_m2": 8.61, "asymmetry": 0.07, "isotope": "33S", "quadrupole_coupling_size_MHz": 14.5, "highest_NQR_line_MHz": 7.23}, "S8": {"Vzz_1e21_V_per_m2": 5.68, "asymmetry": 0.68, "isotope": "33S", "quadrupole_coupling_size_MHz": 9.54, "highest_NQR_line_MHz": 5.12}, "S9": {"Vzz_1e21_V_per_m2": -1.52, "asymmetry": 0.73, "isotope": "33S", "quadrupole_coupling_size_MHz": 2.55, "highest_NQR_line_MHz": 1.39}, "S10": {"Vzz_1e21_V_per_m2": 1.36, "asymmetry": 0.83, "isotope": "33S", "quadrupole_coupling_size_MHz": 2.28, "highest_NQR_line_MHz": 1.26}}}, "structure": {"cell": {"a": 13.515, "b": 13.885, "c": 14.133}, "sites": [["Y", "8b", 0.0992, 0.1713, 0], ["Y", "8b", 0.104, 0.1096, 0.453], ["Y", "8b", 0.1868, 0.1658, 0.7187], ["Y", "8b", 0.1891, 0.3902, 0.4917], ["Ga", "8b", 0.0901, 0.3946, 0.227], ["Sb", "8b", 0.1143, 0.4209, 0.7633], ["S", "4a", 0, 0, 0.0079], ["S", "4a", 0, 0, 0.6344], ["S", "8b", 0.0141, 0.1926, 0.8192], ["S", "8b", 0.0699, 0.2543, 0.5744], ["S", "8b", 0.0817, 0.0943, 0.2567], ["S", "8b", 0.0994, 0.4099, 0.936], ["S", "8b", 0.1881, 0.3005, 0.1321], ["S", "8b", 0.1969, 0.4862, 0.3154], ["S", "8b", 0.2446, 0.232, 0.3872], ["S", "8b", 0.2464, 0.0579, 0.0709]], "relaxed_in": "r²SCAN", "starting_structure": "a measured one from the Crystallography Open Database"}, "ground_state": {"method": "r²SCAN", "program": "dft", "energy_above_hull_meV_per_atom": 0, "magnetic_order": "none"}, "notes_on_the_results": {"notes": ["By Löwdin's projections, Sb's p orbital along the axis of Vzz holds 0.97 electrons, and the two across it 0.73 each on average. These counts move charge from anions to cations, so they compare only between sites with like neighbours, and to about 0.03 electron. In our tests such counts followed large changes of a gradient, but not always those of about 10%.", "Where the asymmetry is near 1, Vzz's sign and axis say little."]}, "run_times": {"this_property": ["r²SCAN single point with electric field gradients (60 atoms, 32 k-points): 61 s on 16 vCPUs (AMD EPYC).", "r²SCAN single point (60 atoms, 32 k-points): 81 s on 16 vCPUs (AMD EPYC).", "Together these used 38 vCPU-minutes."]}}